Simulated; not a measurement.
{"material": "amorphous Si₅₉N₄₁ at 2.867 g/cm³", "nominal_atomic_percent": {"N": 41.0, "Si": 59.0}, "how_its_cells_were_made": "Learned potentials (NEPs) cooled 6 melts of about 100 atoms (starting temperature 3300 to 3700 K) at 5.8 to 26 K/ps, at the stated density. Of several coolings of each, the amorphous one of lowest energy was annealed by the learned potential PET-MAD. The amorphous ones were 5 from NEP89 and 1 from the NEP fitted to PBEsol. VASP, in r²SCAN+rVV10 without spin, then relaxed each glass's atoms at 0 K. Springs hindered gas molecules from forming while it was hot. The density is an input. So fast a quench leaves far more dangling bonds than a real film has, and the composition may really crystallise or unmix.", "cell": "Number 6 of 6. One cell's values scatter about the glass's.", "atoms_in_the_cell": {"N": 42, "Si": 60}, "structure": {"method": "A learned potential's quench, last relaxed in r²SCAN+rVV10 by our DFT code.", "cubic_cell_side_angstrom": 10.961, "positions_angstrom": {"N": [[2.63, 10.94, 3.08], [0.64, 6.4, 4.3], [6.73, 9.07, 10.87], [10.36, 0.37, 10.32], [1.13, 0.09, 7.97], [7.77, 8.28, 6.46], [5.28, 9.78, 4.95], [3.6, 9.07, 7.2], [0.62, 8.9, 2.94], [4.27, 9.24, 9.88], [9.95, 9.84, 6.89], [9.25, 9.2, 1.07], [10.28, 0.39, 2.35], [10.27, 7.24, 7.06], [5.56, 1.54, 5.76], [6.06, 7.51, 8.78], [9.25, 9.39, 4.14], [6.95, 9.36, 2.64], [10.23, 1.73, 6.66], [2.96, 0.22, 5.77], [2.86, 8.48, 4.39], [8.57, 8.78, 8.98], [7.87, 0.17, 5.82], [1.97, 2.43, 7.01], [6.1, 10.15, 7.68], [2.09, 10.77, 10.69], [8.92, 4.67, 0.81], [3.17, 5.63, 3.97], [0.9, 5.88, 8.61], [10.94, 3.21, 8.88], [0.28, 4.53, 6.31], [9.47, 4.59, 4.11], [4.81, 10.83, 1.23], [2.99, 8.74, 1.42], [0.18, 6.35, 1.55], [8.55, 6.92, 0.09], [0.48, 0.01, 4.92], [7.77, 0.39, 0.89], [2.12, 6.8, 6.45], [9.2, 7.11, 2.88], [3.9, 0.72, 8.36], [0.38, 8.75, 9.27]], "Si": [[9.49, 3.06, 0.89], [2.54, 0.84, 7.33], [6.49, 10.21, 1.16], [3.79, 4.39, 9.02], [5.04, 6.25, 8.05], [4.03, 2.04, 9.54], [5.78, 5.21, 6.01], [5.66, 5.15, 10.92], [9.45, 6.2, 1.31], [3.2, 3.67, 6.91], [0.77, 10.42, 9.59], [4.5, 10.04, 8.36], [6.02, 5.04, 2.3], [1.47, 7.33, 9.44], [5.69, 8.66, 3.62], [3.63, 9.58, 5.55], [10.66, 10.21, 3.62], [3.49, 9.94, 0.28], [2.12, 1.58, 10.82], [8.52, 1.78, 6.31], [8.61, 6.09, 4.31], [8.55, 8.8, 2.67], [5.53, 2.96, 6.79], [4.02, 0.89, 2.47], [6.17, 10.9, 6.04], [10.67, 4.88, 9.37], [3.1, 7.49, 7.73], [9.48, 10.89, 0.85], [4.97, 2.14, 4.2], [5.45, 8.02, 10.39], [1.04, 5.8, 0.18], [0.34, 2.99, 7.21], [7.08, 8.72, 8.01], [0.01, 0.16, 6.62], [1.35, 2.88, 3.54], [3.84, 5.65, 2.35], [6.72, 2.96, 2.96], [10.26, 2.07, 2.83], [3.93, 4.34, 4.89], [8.48, 5.05, 8.28], [7.41, 2.93, 8.15], [0.62, 6.12, 6.97], [6.4, 6.43, 4.11], [8.69, 9.62, 5.76], [8.7, 6.75, 6.52], [4.44, 7.77, 1.73], [7.42, 2.06, 0.94], [3.03, 4.66, 0.37], [8.34, 8.54, 10.67], [6.11, 2.84, 10.2], [1.97, 0.8, 4.48], [2.78, 2.74, 1.68], [0.2, 4.68, 4.58], [2.3, 9.26, 2.9], [0.07, 7.29, 2.96], [10.9, 2.11, 10.23], [10.07, 8.62, 8.09], [2.28, 6.87, 4.78], [8.65, 3.01, 4.25], [7.87, 5.43, 10.48]]}}, "density": {"method": "It's an input.", "g_per_cm3": 2.87}, "pressure": {"method": "The static pressure at that density, in r²SCAN+rVV10 by our DFT code.", "known_error": "It was within 1.5 GPa of VASP's in 19 films. It depends on the quench, and isn't a prediction of a deposited film's stress.", "gpa": 1.9}, "thermal_conductivity": {"method": "Calculated by the harmonic theory of Allen and Feldman, in r²SCAN+rVV10 without spin, by our plane-wave PAW DFT code. That relaxed the cell's atoms again at its volume, to 0.003 eV/Å, and found its force constants by perturbation theory, at 500 eV and the k-point (¼, ¼, ¼). They were interpolated to 4×4×4 wavevectors. The long-ranged forces of the Born charges are left out in this cell, and the levels there are smeared by 0.05 eV. A mode's diffusivity sums its couplings to the others by the heat flux, and we gave that sum's delta function a Gaussian's standard deviation of 1.5 meV, which is four spacings of the lower half of the modes. The modes have Bose–Einstein statistics, and the structure is frozen at every temperature. Anharmonicity, the long free paths of sound waves, any electrons' heat and a film's interfaces are left out.", "known_error": "It failed its check, and can read far too low. For 17 films of silicon nitride, silicon and carbon at room temperature, it gave a median 0.7 of the measured value, and 0.4 to 1.0 for eight in ten. It told them apart no better than one constant does. Hydrogenated silicon came out at a third of the measured value, and a bulk diamond-like carbon at under a tenth. Three carbon films read 0.8 to 1.5 at room temperature, and 0.4 to 0.9 at 100 K.", "cautions": ["Some of these results are doubtful; see the notes after them."], "at_300_k_w_per_m_k": 1.14, "along_x_y_and_z_at_300_k_w_per_m_k": [1.1, 1.12, 1.21], "by_temperature_w_per_m_k": {"100 K": 0.502, "150 K": 0.761, "200 K": 0.939, "250 K": 1.06, "300 K": 1.14, "400 K": 1.25, "500 K": 1.3, "600 K": 1.34}, "notes_on_the_results": {"cautions": ["In this cell, halving or doubling the Gaussian changes the value at 100 K by 20%.", "Its response to a field was very uneven, or off by over 10% by the program's estimate, so it was run again without the field."]}}, "run_times": ["r²SCAN+rVV10 relaxation, perturbation theory with a field and Allen–Feldman sums in our DFT code (102 atoms): 787 s on 16 vCPUs (AMD EPYC).", "r²SCAN+rVV10 relaxation, perturbation theory and Allen–Feldman sums in our DFT code (102 atoms): 565 s on 16 vCPUs (AMD EPYC)."]}